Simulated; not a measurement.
{"formula": "Bi3O4Cl", "space_group": "C2/c", "property": "lattice thermal conductivity", "of": {"temperature_K": 600}, "method": {"name": "the phonons' Boltzmann equation with three-phonon, four-phonon and isotope scattering, and wave-like tunnelling between branches, on forces from r²SCAN", "program": "The DFT code, phono3py 4.13 and FourPhonon 1.3, with our own scripts for the force constants", "known_error": "In our tests near 300 K, some in PBEsol, crystals that were too anharmonic for this method or had imaginary modes came out at 0.3 to 4 times the measured value."}, "notes": ["An element's sites are numbered in the order in which the structure lists them.", "Wavevectors q are in the reciprocal axes of the conventional cell.", "The vibrations are calculated without spin–orbit coupling, which can shift them with such heavy atoms.", "The remaining notes are on the crystal's structure and ground state.", "With spin–orbit coupling a gap in r²SCAN is usually too narrow, so it needn't be nearer the real one than the gap without."], "caution": "Some of these results are doubtful; see the notes after them.", "structure": {"cell": {"a": 19.452, "b": 5.692, "c": 5.73, "beta": 105.69}, "sites": [["Bi", "4e", 0, 0.704, 0.25], ["Bi", "8f", 0.1455, 0.2051, 0.4365], ["O", "8f", 0.0648, 0.4312, 0.4829], ["O", "8f", 0.0927, 0.039, 0.1082], ["Cl", "4c", 0.25, 0.25, 0]], "relaxed_in": "r²SCAN", "starting_structure": "a measured one from the Crystallography Open Database"}, "values": {"conductivity_W_per_m_K": null}, "ground_state": {"method": "r²SCAN", "program": "dft", "energy_above_hull_meV_per_atom": 2, "magnetic_order": "none"}, "notes_on_the_results": {"notes": ["The conductivity isn't settled, since at 600 K the calculated widths of its phonons are on average 10.5% of their frequencies, and we trust this perturbation theory only up to 8%. The fitted force constants give no imaginary phonon.", "The solution itself came to 0.70 W/(m K), as a mean over directions. That and the figures below may be far off, and count as no values. In our tests, crystals that were too anharmonic mostly came out at 0.4 to 0.9 times their measured conductivities, but CuI at 4 times. The force constants were fitted to the forces in 86 randomly displaced supercells, with Born charges found by perturbation theory with r²SCAN.", "By direction, the solution came to 0.49 W/(m K) along a, 0.68 along b and 0.98 along c, and its principal values are 0.43, 0.68 and 0.99. The lowest lies 4° from the normal to b and c.", "The heat capacity is 2.08 MJ/(m³ K). In displacements as large as classical thermal motion's, the cubic forces are 22% of the harmonic ones. The strongest bonds set that figure, which says little of a loosely held atom. Over all the modes, most of which carry little heat, the phonons' widths are on average 10.5% of their frequencies. Four-phonon collisions make 20% of the scattering of those that carry the heat.", "Half of the heat is carried by phonons below 40 cm⁻¹, and nine tenths below 362, in a spectrum that reaches 652. Half is carried by free paths of over 1.9 nm, in modes that hold 2.8% of the heat capacity. Half is carried by phonons that are faster than 1.5 km/s, and half by those that live longer than 1.7 ps. These medians follow whichever modes still carry the heat, so more scattering can raise them. Those figures are of the mean over directions. In the worst one, half of the heat is carried by modes that hold 0.28% of the heat capacity, and the carriers' velocities have a median component that way of 1.0 km/s, and their lifetimes a median of 3.7 ps. In the best, those are 3.2%, 1.2 km/s and 1.4 ps.", "By frequency, in steps of 100 cm⁻¹ from zero, the shares of the heat are 71, 9, 7, 4, 2 and 4%, with 2% above 600. By branch, counted from the lowest at each wavevector, the first 6 carry 17, 22, 15, 5, 3 and 2%, and the other 42 together 35%.", "These are the 8 modes with the largest shares of the heat on this mesh of 486 wavevectors, each with its number of equivalent wavevectors, its frequency, speed and lifetime, and their joint share: branch 3 at q = (1/3, 0, 0), ×2, 16 cm⁻¹, 2.6 km/s, 11 ps, 1.9%; branch 3 at q = (0, 1/9, 0), ×2, 20 cm⁻¹, 2.9 km/s, 6.8 ps, 1.8%; branch 2 at q = (0, 0, 1/9), ×2, 12 cm⁻¹, 1.7 km/s, 18 ps, 1.6%; branch 1 at q = (1/3, 1/9, 0), ×4, 13 cm⁻¹, 1.5 km/s, 14 ps, 1.6%; branch 3 at q = (0, 0, 1/9), ×2, 21 cm⁻¹, 3.0 km/s, 5.7 ps, 1.5%; branch 2 at q = (0, 1/9, 0), ×2, 11 cm⁻¹, 1.7 km/s, 17 ps, 1.5%; branch 2 at q = (1/3, 0, −1/9), ×2, 14 cm⁻¹, 1.9 km/s, 12 ps, 1.3%; branch 2 at q = (0, 1/9, 1/9), ×4, 18 cm⁻¹, 1.9 km/s, 7.1 ps, 1.2%. The modes nearest Γ also stand for the longer waves that the mesh misses, so their shares, and those of the lowest frequencies, depend on the mesh. The four-phonon rates are sampled at random, so the lifetime and share of a mode that is scattered mostly that way can be far off.", "It would be 15% higher without four-phonon scattering, the same with one isotope of each element, and the same by relaxation times, which treat every collision as resisting the flow. Tunnelling between modes gives 49% of it, or 0.34 W/(m K), which is left out of the shares of the heat above. Our own correction for the longest sound waves, which phono3py's mesh samples poorly, gives 5% of the conductivity. In grains of 100 nm, whose walls scatter every phonon, it is 0.68 W/(m K), or 97% as much. That includes 0.34 W/(m K) of tunnelling, which was calculated again with the walls' scattering added to the modes' widths. Of the heat in those grains, tunnelling aside, half is carried below 42 cm⁻¹ and nine tenths below 372, and the lowest three branches carry 52%. With tunnelling, the conductivity within such a grain is 0.47 W/(m K) along a, 0.66 along b and 0.96 along c. Tunnelling isn't calculated again for the mean values without four-phonon scattering and with one isotope of each element, but is held at 0.34 W/(m K).", "By the fitted force constants, the lowest optical mode at Γ is 38 cm⁻¹, with 76% of its kinetic energy on Bi (53% on Bi1 and 23% on Bi2) and 16% on O (13% on O1); and the lowest mode of the waves that double the cell, at the zone-boundary point q = (1, 0, 0), is 16 cm⁻¹, moving the atoms mostly along c, with 90% of its kinetic energy on Bi (47% on Bi1 and 43% on Bi2) and 10% on O. Under 40 cm⁻¹ the fit can be off by tens of cm⁻¹, and can hide a weak instability. A mode can be low because its atoms are heavy, so these shares needn't show which atom is held most loosely.", "At 600 K its phonons are strongly damped. Heat then also shifts their frequencies, which is left out, and can change the value by a third or more.", "A separate calculation of its harmonic spectrum, by frozen waves, found no imaginary mode at its own wavevectors.", "The remaining notes are on the crystal's structure and ground state.", "Without spin–orbit coupling, a wide gap in r²SCAN of an oxide of Bi is typically within about 10% of the measured edge of absorption."]}, "run_times": {"this_property": ["Drawing of randomly displaced supercells: 3 s on 4 vCPUs (AMD EPYC).", "r²SCAN single point, 22 runs: from 16 s (48 atoms, 3 k-points) to 28 s (64 atoms, 3 k-points) on 4 vCPUs (AMD EPYC), summing to 7.9 min.", "r²SCAN single point, 68 runs: from 7 s (80 atoms, 2 k-points) to 21 s (80 atoms, 6 k-points) on 16 vCPUs, summing to 15 min.", "r²SCAN DFPT permittivity and Born charges with their ground state (16 atoms, 36 k-points, further k-points of its own for the field's response): 21 s on 16 vCPUs (AMD EPYC).", "phono3py and FourPhonon, phonon Boltzmann transport with three-phonon scattering and randomly sampled four-phonon processes, after a fit of force constants to given forces (16 atoms, 486 three-phonon q-points): 6.3 min on 16 vCPUs (AMD EPYC).", "Together these used 6.4 vCPU-hours."]}}